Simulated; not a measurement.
{"material": "amorphous B₀.₆Si₀.₄O₁.₂₄N₀.₃₁ on 4H-SiC", "family": "amorphous insulators on GaN and silicon carbide", "design": {"channel": "4H-SiC", "host": "B", "guest": "Si", "share": 0.4, "nitrogen": 0.2}, "what": "one cell of amorphous B₀.₆Si₀.₄O₁.₂₄N₀.₃₁", "formula": "B30N16O61Si20", "method": "Quenched from the melt with the learned potential PET-MAD, which also gave the vibrations, and relaxed with its cell in r²SCAN (our DFT code). The gap with vibrations is from one snapshot, so its difference from the gap at rest is noisy. A gap is at Γ. It passes over one filled level for every 20 anions, and up to as many empty ones that are spread over fewer than ten atoms. The optical permittivity is from r²SCAN in VASP.", "check_against_measurements": {"summary": "Barriers for holes were compared with 18 photoemission values from three groups, mostly of simple oxides on GaN. A change of insulator within one group's values was 0.63 eV off, against 1.03 eV for predicting no change, but among the metal oxides alone it was hardly better than predicting no change. Barriers for electrons failed the same check (1.6 eV off, no better than no change), and oxynitrides, the interface's own dipole and the other properties are unchecked.", "properties": {"barrier for holes": {"bar": "missed, with an error in a change of 0.63 eV, where 0.5 was allowed and predicting no change gives 1.03", "least_change_taken_as_resolved": "0.65 eV"}}, "failed": {"barrier for electrons": "an error in a change of 1.63 eV, against a bar of 0.50 and 1.60 for predicting no change"}}, "known_limit": "Against 12 measured cases on GaN and SiC, ten of this method's conduction edges were within about 0.8 eV, as often high as low. MgO's was about 3 eV too low, and that of an oxide of Al and Ti 1.5 eV too high. So a change in the barrier for electrons between insulators was no better than predicting none.", "caveats": ["By our own rule, a cell is partly crystallised if its cations' strongest Bragg peak is over half a perfect crystal's. Glassy ones have 0.15 to 0.4 of it, and some lie between.", "The hybrid's gaps of these glasses can miss those of real films by about 2 eV either way. Silica's is 9.9 eV against a measured 8.9 (Afanas'ev and Stesmans, 2000), and MgO's barriers on GaN are 2.3 eV for holes and 0.1 for electrons, against a measured 1.2 and 2.8 (Supardan and colleagues, 2019)."], "quench_ps": 14.1, "partly_crystallised": false, "density_g_cm3": 2.047, "optical_permittivity_zz": 2.335, "gap_ev": {"r2scan": 4.75, "hse06": 5.731, "dielectric_dependent_pbe0": 8.153, "dielectric_dependent_pbe0_with_vibrations": 7.984}, "cations": {"B": {"anions_around": 2.967, "median_bond_angstrom": 1.375}, "Si": {"anions_around": 4.0, "median_bond_angstrom": 1.633}}, "largest_force_left_ev_angstrom": 0.057, "structure_from_learned_potential": {"lattice_angstrom": [[11.929, 0.0, 0.0], [0.0, 11.929, 0.0], [0.0, 0.0, 11.929]], "sites_fractional": [["B", 0.5876, 0.278, 0.6609], ["Si", 0.2792, 0.7265, 0.8093], ["Si", 0.6702, 0.4813, 0.4454], ["O", 0.1817, 0.8133, 0.1622], ["O", 0.2354, 0.4925, 0.5336], ["O", 0.5805, 0.8503, 0.8833], ["B", 0.6328, 0.5211, 0.9548], ["O", 0.8807, 0.4448, 0.849], ["N", 0.5521, 0.9447, 0.4363], ["O", 0.9022, 0.0939, 0.2026], ["Si", 0.5308, 0.5035, 0.6553], ["Si", 0.9701, 0.2126, 0.2148], ["O", 0.7303, 0.8293, 0.5149], ["N", 0.21, 0.6386, 0.7157], ["B", 0.8261, 0.4913, 0.9364], ["Si", 0.9895, 0.2681, 0.4736], ["B", 0.5033, 0.6269, 0.8347], ["O", 0.2105, 0.7251, 0.9322], ["Si", 0.8486, 0.8602, 0.4591], ["O", 0.7397, 0.5905, 0.4035], ["Si", 0.5916, 0.2957, 0.0045], ["Si", 0.0685, 0.6625, 0.6875], ["N", 0.8788, 0.2585, 0.9915], ["B", 0.7886, 0.2, 0.9323], ["O", 0.4549, 0.1455, 0.2258], ["O", 0.9961, 0.2339, 0.3463], ["O", 0.9248, 0.4439, 0.6622], ["O", 0.5007, 0.2692, 0.5647], ["Si", 0.9711, 0.9123, 0.6812], ["O", 0.4955, 0.8777, 0.2389], ["O", 0.5617, 0.6089, 0.7375], ["B", 0.931, 0.4977, 0.7643], ["O", 0.755, 0.4071, 0.5187], ["O", 0.0379, 0.7906, 0.7048], ["O", 0.0924, 0.2091, 0.5332], ["B", 0.3984, 0.2399, 0.5713], ["O", 0.0176, 0.9075, 0.2453], ["N", 0.0863, 0.2143, 0.1376], ["O", 0.3102, 0.2756, 0.8307], ["O", 0.8134, 0.8925, 0.1643], ["O", 0.1984, 0.4117, 0.7335], ["B", 0.8796, 0.3471, 0.0756], ["Si", 0.5958, 0.8493, 0.5299], ["O", 0.3952, 0.4947, 0.6772], ["O", 0.5492, 0.2043, 0.7482], ["Si", 0.3391, 0.0043, 0.0529], ["B", 0.3383, 0.1444, 0.2197], ["B", 0.2252, 0.3057, 0.7666], ["N", 0.6574, 0.0392, 0.7999], ["B", 0.72, 0.8253, 0.1651], ["B", 0.9483, 0.1693, 0.9351], ["Si", 0.7889, 0.9911, 0.8383], ["O", 0.7347, 0.5579, 0.9156], ["O", 0.2775, 0.8542, 0.7667], ["O", 0.8897, 0.32, 0.1854], ["O", 0.1509, 0.2214, 0.7223], ["O", 0.6952, 0.2416, 0.6171], ["O", 0.248, 0.0493, 0.8042], ["B", 0.5469, 0.4257, 0.2761], ["O", 0.4598, 0.3072, 0.9772], ["O", 0.8836, 0.6688, 0.0492], ["B", 0.5163, 0.2384, 0.1996], ["B", 0.9516, 0.7499, 0.0431], ["O", 0.316, 0.5245, 0.2478], ["O", 0.2343, 0.9373, 0.9935], ["O", 0.4378, 0.9108, 0.055], ["B", 0.4963, 0.6313, 0.4726], ["B", 0.182, 0.2116, 0.6013], ["N", 0.8639, 0.4675, 0.05], ["B", 0.1965, 0.2823, 0.1638], ["B", 0.8728, 0.5643, 0.1175], ["N", 0.0686, 0.1561, 0.9253], ["O", 0.5732, 0.8759, 0.6598], ["O", 0.2958, 0.0458, 0.1742], ["O", 0.9896, 0.5942, 0.7782], ["Si", 0.8916, 0.9681, 0.2461], ["O", 0.9418, 0.8941, 0.548], ["Si", 0.1778, 0.8191, 0.0213], ["O", 0.4832, 0.3417, 0.2354], ["B", 0.3181, 0.962, 0.7844], ["B", 0.6246, 0.1554, 0.8168], ["N", 0.2927, 0.2173, 0.5739], ["Si", 0.1233, 0.5208, 0.4662], ["Si", 0.803, 0.6663, 0.3145], ["O", 0.4024, 0.6813, 0.8347], ["O", 0.5116, 0.5349, 0.2691], ["B", 0.6581, 0.866, 0.9668], ["O", 0.8851, 0.751, 0.381], ["B", 0.4055, 0.5619, 0.307], ["B", 0.5234, 0.9137, 0.3371], ["O", 0.8721, 0.2492, 0.5325], ["B", 0.0737, 0.8524, 0.1673], ["N", 0.8551, 0.1084, 0.8839], ["B", 0.2108, 0.4813, 0.2592], ["O", 0.8493, 0.9114, 0.7467], ["O", 0.4022, 0.6233, 0.4036], ["O", 0.2746, 0.2334, 0.2429], ["O", 0.6323, 0.4254, 0.018], ["B", 0.5208, 0.8772, 0.1246], ["O", 0.6034, 0.2303, 0.1247], ["O", 0.1685, 0.3961, 0.2025], ["B", 0.1263, 0.2075, 0.0241], ["O", 0.5924, 0.3937, 0.698], ["O", 0.1386, 0.5389, 0.3367], ["O", 0.7638, 0.9025, 0.9432], ["N", 0.5548, 0.5307, 0.5159], ["Si", 0.119, 0.0944, 0.7982], ["O", 0.5383, 0.5811, 0.934], ["O", 0.6412, 0.4038, 0.3364], ["N", 0.232, 0.2665, 0.0367], ["B", 0.7697, 0.2988, 0.5576], ["O", 0.4303, 0.9816, 0.785], ["O", 0.7137, 0.7363, 0.2372], ["B", 0.9805, 0.4855, 0.5754], ["O", 0.0189, 0.4134, 0.486], ["O", 0.529, 0.7328, 0.5063], ["O", 0.8725, 0.5828, 0.2286], ["N", 0.0382, 0.5903, 0.5614], ["Si", 0.2642, 0.5122, 0.6676], ["O", 0.3815, 0.1078, 0.9773], ["N", 0.0399, 0.0228, 0.718], ["Si", 0.5581, 0.9377, 0.778], ["Si", 0.3448, 0.2395, 0.9581], ["N", 0.6292, 0.8452, 0.0852], ["O", 0.8414, 0.9641, 0.3704], ["N", 0.0308, 0.8276, 0.0465], ["N", 0.6728, 0.2214, 0.9117]]}, "structure_after_r2scan": {"lattice_angstrom": [[11.998, 0.189, 0.122], [0.189, 11.687, -0.232], [0.122, -0.232, 12.079]], "sites_fractional": [["B", 0.5929, 0.2699, 0.653], ["Si", 0.2759, 0.722, 0.8032], ["Si", 0.6837, 0.483, 0.4429], ["O", 0.1735, 0.8039, 0.1516], ["O", 0.2316, 0.4761, 0.5307], ["O", 0.5828, 0.8421, 0.8867], ["B", 0.6254, 0.5188, 0.9602], ["O", 0.8881, 0.4513, 0.8531], ["N", 0.5387, 0.9571, 0.4473], ["O", 0.903, 0.0998, 0.2025], ["Si", 0.5356, 0.5026, 0.6498], ["Si", 0.9714, 0.2188, 0.2129], ["O", 0.7267, 0.8472, 0.5119], ["N", 0.2106, 0.6349, 0.7074], ["B", 0.8235, 0.4915, 0.9391], ["Si", 0.9975, 0.2609, 0.4703], ["B", 0.4991, 0.622, 0.8364], ["O", 0.1993, 0.7226, 0.9199], ["Si", 0.8466, 0.8731, 0.4598], ["O", 0.7521, 0.5913, 0.4012], ["Si", 0.5837, 0.2965, 0.0084], ["Si", 0.0697, 0.662, 0.6864], ["N", 0.8704, 0.2595, 0.9979], ["B", 0.7833, 0.1988, 0.9388], ["O", 0.4472, 0.1424, 0.2234], ["O", 0.007, 0.2344, 0.3415], ["O", 0.9297, 0.4418, 0.6659], ["O", 0.5047, 0.2557, 0.5633], ["Si", 0.9708, 0.9159, 0.6796], ["O", 0.5034, 0.8925, 0.2447], ["O", 0.5612, 0.6052, 0.7406], ["B", 0.9362, 0.5004, 0.7673], ["O", 0.7645, 0.4036, 0.5145], ["O", 0.0417, 0.7944, 0.6988], ["O", 0.0996, 0.2023, 0.5303], ["B", 0.4033, 0.227, 0.5699], ["O", 0.0125, 0.9059, 0.2436], ["N", 0.0838, 0.2233, 0.1308], ["O", 0.3187, 0.2614, 0.8253], ["O", 0.8085, 0.9001, 0.1684], ["O", 0.2159, 0.4077, 0.7344], ["B", 0.8729, 0.3525, 0.0816], ["Si", 0.592, 0.8586, 0.5306], ["O", 0.3999, 0.4968, 0.6584], ["O", 0.5613, 0.1983, 0.7417], ["Si", 0.3362, 0.0006, 0.0559], ["B", 0.3315, 0.1492, 0.2141], ["B", 0.237, 0.298, 0.7624], ["N", 0.6566, 0.0308, 0.8103], ["B", 0.7196, 0.8292, 0.1685], ["B", 0.9419, 0.1684, 0.9386], ["Si", 0.7884, 0.9821, 0.8462], ["O", 0.7265, 0.5508, 0.9189], ["O", 0.2804, 0.8502, 0.7617], ["O", 0.8878, 0.329, 0.19], ["O", 0.1566, 0.2193, 0.7193], ["O", 0.7004, 0.2337, 0.6032], ["O", 0.2435, 0.0467, 0.8086], ["B", 0.5537, 0.4239, 0.286], ["O", 0.4538, 0.307, 0.9785], ["O", 0.8805, 0.677, 0.0455], ["B", 0.5111, 0.2351, 0.2056], ["B", 0.943, 0.7615, 0.0343], ["O", 0.3181, 0.5229, 0.2572], ["O", 0.2371, 0.9318, 0.9934], ["O", 0.437, 0.9062, 0.0641], ["B", 0.5018, 0.6324, 0.4741], ["B", 0.1871, 0.2041, 0.5987], ["N", 0.8581, 0.4727, 0.0523], ["B", 0.1922, 0.2935, 0.1517], ["B", 0.8742, 0.5743, 0.1146], ["N", 0.0621, 0.161, 0.922], ["O", 0.5692, 0.8719, 0.6627], ["O", 0.286, 0.0483, 0.1744], ["O", 0.9924, 0.5989, 0.7789], ["Si", 0.8891, 0.9747, 0.248], ["O", 0.9378, 0.9014, 0.5491], ["Si", 0.1707, 0.8181, 0.0143], ["O", 0.4874, 0.3351, 0.2622], ["B", 0.3177, 0.958, 0.7888], ["B", 0.6276, 0.1527, 0.8177], ["N", 0.2981, 0.2062, 0.5723], ["Si", 0.1217, 0.515, 0.4682], ["Si", 0.8075, 0.6731, 0.3149], ["O", 0.3959, 0.6739, 0.8352], ["O", 0.5129, 0.534, 0.2779], ["B", 0.659, 0.8576, 0.9697], ["O", 0.8857, 0.7594, 0.3822], ["B", 0.405, 0.5585, 0.3182], ["B", 0.521, 0.9284, 0.3453], ["O", 0.8803, 0.2393, 0.5266], ["B", 0.0671, 0.8506, 0.1611], ["N", 0.8513, 0.101, 0.8938], ["B", 0.2105, 0.4878, 0.2598], ["O", 0.8536, 0.9058, 0.7502], ["O", 0.4013, 0.6172, 0.4183], ["O", 0.2726, 0.2474, 0.2285], ["O", 0.6228, 0.4277, 0.0282], ["B", 0.5227, 0.8798, 0.1304], ["O", 0.593, 0.2292, 0.1242], ["O", 0.1659, 0.4122, 0.1907], ["B", 0.1206, 0.2153, 0.0171], ["O", 0.594, 0.3888, 0.6898], ["O", 0.1381, 0.5418, 0.3431], ["O", 0.7658, 0.888, 0.944], ["N", 0.5677, 0.5343, 0.5158], ["Si", 0.116, 0.0972, 0.796], ["O", 0.5308, 0.5782, 0.9349], ["O", 0.6543, 0.4052, 0.3328], ["N", 0.2246, 0.275, 0.025], ["B", 0.7764, 0.2922, 0.5497], ["O", 0.429, 0.9763, 0.7981], ["O", 0.7147, 0.7433, 0.2428], ["B", 0.9806, 0.4828, 0.5779], ["O", 0.0197, 0.408, 0.486], ["O", 0.5347, 0.7385, 0.4949], ["O", 0.8838, 0.5966, 0.2235], ["N", 0.0354, 0.5883, 0.5636], ["Si", 0.2686, 0.5052, 0.6591], ["O", 0.3784, 0.1045, 0.9837], ["N", 0.0377, 0.0291, 0.7134], ["Si", 0.5577, 0.9307, 0.7851], ["Si", 0.3422, 0.2371, 0.955], ["N", 0.6307, 0.8435, 0.0876], ["O", 0.8419, 0.9774, 0.3733], ["N", 0.0244, 0.8364, 0.0405], ["N", 0.6693, 0.2233, 0.9133]]}, "run_times": ["r²SCAN and HSE06 on the channel's crystal in our DFT code (8 atoms): 8 s on 16 vCPUs (Intel Xeon).", "melt, quench and vibrations of the glass with PET-MAD, 6 runs (127 atoms): 1,060 to 2,580 s each on 4 vCPUs (AMD EPYC, Intel Xeon).", "r²SCAN relaxation of the glass in our DFT code, 6 runs (127 atoms): 140 to 562 s each on 16 vCPUs (AMD EPYC, Intel Xeon).", "levels of the glass in our DFT code, once with HSE06 and twice with dielectric-dependent PBE0, 6 runs (127 atoms): 195 to 533 s each on 16 vCPUs (AMD EPYC, Intel Xeon).", "melt and quench of the insulator on the channel with PET-MAD, 10 runs (301 atoms): 1,442 to 1,920 s each on 16 vCPUs (AMD EPYC).", "r²SCAN relaxation of the stack in our DFT code, 10 runs (397 atoms): 158 to 497 s each on 16 vCPUs (AMD EPYC, Intel Xeon)."]}